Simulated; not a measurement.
{"material": "amorphous SiO₂/largely crystalline HfO₂ with an oxide layer of 50% Ga and 50% Zr", "family": "dipole layers between amorphous silica and largely crystalline hafnia", "design": {"dopant": "Zr", "codopant": "Ga", "share": 50}, "added_cations_1e14_per_cm2": {"Ga": 3.63, "Zr": 3.63}, "method": "Learned potentials made this structure. NEP89 quenched the two films, and PET-MAD relaxed them, and then, with every mass set to 25 u, melted the middle of the stack at 5000 K, held it at 3200 K for 4.5 ps, cooled it to 1400 K in 9 ps and then to 100 K, and relaxed it. r²SCAN at 500 eV (PAW, Γ point, dipole correction) then relaxed it for up to 12 steps, towards 0.12 eV/Å. Atoms tagged 0 stayed where the potentials put them, and those tagged 2 moved as one body. The undoped stacks' and crystalline oxides' values were calculated beforehand in the DFT code, with the same PAW files. A threshold shift is the vacuum step of a blank, which is the same stack with a layer of HfO₂, less this stack's.", "check_against_measurements": "This method missed its check: for six elements, differences between mean shifts were 0.32 V off, where 0.25 was allowed and predicting no change gives 0.44. That supports a large change's direction, and not its size. The other quantities are unchecked. No measured shift was compared for Ga. No measured shift was compared for Zr.", "limits": "There is no silicon channel, gate metal or fixed charge, and the layer was put at the interface by hand. The potentials have no explicit long-range electrostatics. PET-MAD's energies favour large dipoles more than r²SCAN's do, so it probably exaggerates differences between layers. The slab's free faces can set its gap. The melt's height is fixed by an assumed volume for each oxide, which the added thickness mostly repeats.", "note": "This is one small glass. Its step scatters from glass to glass by 0.6 to 1.2 V, depending on the layer, so only the mean of many is a prediction. A state's shares are as the DFT code divides it among the atoms, and another division would give other shares.", "zero_of_the_shifts": "The blank only adds HfO₂ to HfO₂, which should shift nothing, yet its vacuum step lies 0.26 ± 0.05 V from that of the stack with no layer, for an unknown cause. So the zero of these shifts is unsure by about that much, and those from the blank were mostly more negative than the measured ones.", "threshold_shift_of_all_cells_V": {"mean": 0.006, "standard_error": 0.062, "cells": 125, "mean_from_the_stack_with_no_layer": 0.278}, "r2SCAN": {"vacuum_step_hafnia_less_silica_eV": -1.903, "slab_gap_eV": 4.213, "highest_filled_state_shares": {"O": 0.94, "Si": 0.0, "Hf": 0.03, "Ga": 0.0, "Zr": 0.03}, "lowest_empty_state_shares": {"O": 0.4, "Si": 0.0, "Hf": 0.6, "Ga": 0.0, "Zr": 0.0}, "threshold_shift_V": -0.1, "largest_force_left_eV_per_angstrom": 0.12, "dopants": {"Ga": {"effective_coordination_number": 4.24, "oxygen_bond_angstrom": 1.881, "share_of_its_oxygens_on_Si": 0.29, "share_of_its_oxygens_on_Hf": 0.71}, "Zr": {"effective_coordination_number": 5.07, "oxygen_bond_angstrom": 2.059, "share_of_its_oxygens_on_Si": 0.32, "share_of_its_oxygens_on_Hf": 0.64}}, "Si_O_Si_bridges": 41, "oxygens_on_one_Si": 14, "O_O_bonds": 0}, "structure_from_the_learned_potentials": {"cell_angstrom": [10.5, 10.5, 30.0], "elements": "O O Si O Si Si Si O O O O Si O O O O O O O Si O Si O Si O Si Si O O Si O Si O O O O O Si O O Si O Si Si O O Si O O O O Si Si O O O Si O Si O O O O O O O O Si O Si Si O Hf O O Hf O Hf O O Hf O Hf O O O O O Hf Hf O O Hf O O O O Hf O O Hf O O O O O O O Hf Hf O O O O Hf O Hf O Hf Hf O O Hf Hf Hf O O Hf O O Hf O Hf O O O O Hf O Hf O O O O O O O O Ga O Zr Zr Zr Zr Ga Ga O O O O Ga O O O O O", "tags": "0111000110110110100101010110110110111100010001011111101100011000100111012211111112222121122112112121121111221221212222211222112122222111221121211111111111111111111111", "positions_angstrom": [[1.367, 3.552, 9.447], [0.081, 5.265, 12.77], [6.957, 4.724, 9.973], [5.584, 5.538, 15.605], [2.68, 0.043, 7.652], [1.785, 3.06, 7.95], [7.221, 2.867, 6.336], [5.254, 2.506, 11.898], [6.912, 8.741, 12.106], [1.906, 1.447, 7.884], [6.908, 0.654, 11.492], [6.209, 1.491, 12.675], [5.672, 4.278, 9.039], [3.166, 9.972, 14.181], [5.442, 0.695, 13.862], [3.459, 10.0, 8.998], [1.771, 3.398, 12.058], [0.466, 3.497, 7.025], [2.461, 7.602, 8.977], [0.447, 3.68, 12.912], [6.526, 1.433, 5.934], [2.291, 7.084, 11.737], [8.234, 2.994, 7.688], [7.597, 9.786, 11.037], [9.153, 5.465, 6.958], [7.607, 8.401, 13.563], [4.858, 5.469, 19.577], [6.089, 9.77, 7.168], [9.183, 9.641, 11.39], [4.272, 0.412, 14.94], [8.081, 5.749, 9.276], [0.232, 9.171, 11.318], [9.76, 2.812, 12.247], [5.876, 3.805, 6.548], [0.727, 0.496, 14.632], [2.083, 5.75, 10.848], [6.006, 5.169, 11.25], [2.203, 4.165, 10.694], [10.291, 7.312, 8.271], [7.688, 7.738, 7.746], [4.943, 3.433, 7.859], [9.391, 8.117, 16.846], [8.811, 6.591, 8.079], [9.366, 3.856, 6.805], [3.839, 0.305, 6.504], [3.478, 8.109, 11.11], [5.399, 0.698, 6.9], [3.762, 3.884, 10.54], [0.765, 7.696, 11.717], [8.649, 7.237, 13.107], [6.527, 8.037, 14.737], [9.266, 5.835, 13.532], [8.248, 3.365, 12.318], [5.242, 8.067, 8.958], [7.821, 3.562, 10.747], [0.622, 3.324, 14.464], [3.756, 8.474, 9.529], [8.5, 3.417, 5.416], [6.584, 8.789, 8.336], [3.395, 1.753, 15.361], [9.664, 5.93, 15.079], [1.533, 9.385, 7.355], [3.312, 3.668, 7.649], [7.314, 9.8, 9.384], [7.417, 2.36, 13.286], [0.505, 9.265, 9.748], [5.182, 1.82, 8.091], [1.582, 9.815, 13.874], [4.347, 4.544, 13.133], [4.869, 4.065, 11.707], [1.046, 8.33, 8.534], [1.176, 10.052, 12.323], [8.386, 9.706, 23.05], [4.888, 0.642, 24.577], [8.624, 7.176, 19.964], [9.535, 6.163, 16.952], [1.443, 9.471, 21.022], [3.075, 2.68, 20.421], [8.34, 9.531, 20.909], [4.942, 9.15, 20.798], [10.077, 3.09, 20.451], [10.133, 5.574, 22.768], [1.381, 4.455, 23.054], [3.136, 0.318, 22.765], [3.134, 5.566, 22.759], [1.001, 8.5, 14.676], [10.136, 0.324, 22.757], [8.706, 3.906, 16.545], [1.502, 5.525, 19.076], [6.635, 7.042, 24.15], [1.383, 0.64, 24.578], [4.928, 4.926, 18.048], [5.711, 7.386, 16.426], [1.381, 3.083, 24.528], [3.51, 6.386, 19.765], [8.334, 1.735, 20.738], [4.88, 3.084, 24.532], [6.744, 4.302, 16.9], [3.133, 3.04, 22.572], [3.063, 9.646, 18.945], [6.502, 2.624, 20.425], [8.382, 5.894, 24.584], [4.825, 4.255, 20.718], [10.261, 9.968, 19.11], [1.294, 4.278, 20.88], [2.72, 3.923, 18.806], [10.134, 8.297, 22.571], [6.634, 8.295, 22.567], [6.743, 8.286, 20.24], [10.135, 7.044, 24.156], [4.885, 5.893, 24.573], [1.16, 6.551, 17.292], [10.136, 3.048, 22.57], [8.501, 4.344, 20.992], [3.135, 7.039, 24.147], [3.135, 8.292, 22.563], [10.136, 1.791, 24.152], [6.636, 0.323, 22.76], [6.636, 1.789, 24.155], [5.024, 10.284, 18.326], [9.682, 2.182, 18.747], [8.386, 0.641, 24.578], [1.384, 9.706, 23.049], [3.135, 1.789, 24.156], [10.158, 8.487, 20.468], [4.746, 1.691, 20.743], [8.384, 8.336, 24.523], [3.033, 8.329, 20.436], [4.884, 8.334, 24.521], [8.387, 3.082, 24.525], [4.884, 4.451, 23.053], [6.636, 5.57, 22.762], [8.385, 4.458, 23.055], [1.34, 1.698, 20.21], [6.46, 1.3, 18.867], [10.03, 4.996, 18.818], [1.387, 8.334, 24.522], [4.886, 9.705, 23.049], [3.451, 1.494, 18.352], [1.535, 0.47, 18.45], [1.387, 5.893, 24.579], [5.165, 8.201, 18.199], [6.63, 3.044, 22.574], [8.543, 9.551, 14.24], [1.058, 2.037, 16.977], [7.08, 9.478, 18.679], [8.974, 0.701, 16.837], [7.463, 6.264, 17.357], [1.949, 7.99, 16.302], [4.852, 10.268, 16.33], [3.751, 3.189, 17.095], [8.416, 0.48, 19.097], [3.713, 5.641, 14.598], [9.795, 9.679, 15.767], [9.685, 2.44, 16.932], [8.033, 5.466, 19.589], [5.583, 2.778, 16.549], [8.138, 4.724, 13.2], [1.347, 9.624, 16.951], [7.125, 3.946, 18.917], [1.584, 2.029, 15.191], [1.181, 7.185, 20.123], [2.82, 4.375, 15.811], [3.669, 7.382, 15.923], [2.739, 6.77, 13.248], [6.205, 6.306, 19.998]]}, "structure_after_r2SCAN": {"cell_angstrom": [10.5, 10.5, 30.0], "elements": "O O Si O Si Si Si O O O O Si O O O O O O O Si O Si O Si O Si Si O O Si O Si O O O O O Si O O Si O Si Si O O Si O O O O Si Si O O O Si O Si O O O O O O O O Si O Si Si O Hf O O Hf O Hf O O Hf O Hf O O O O O Hf Hf O O Hf O O O O Hf O O Hf O O O O O O O Hf Hf O O O O Hf O Hf O Hf Hf O O Hf Hf Hf O O Hf O O Hf O Hf O O O O Hf O Hf O O O O O O O O Ga O Zr Zr Zr Zr Ga Ga O O O O Ga O O O O O", "tags": "0111000110110110100101010110110110111100010001011111101100011000100111012211111112222121122112112121121111221221212222211222112122222111221121211111111111111111111111", "positions_angstrom": [[1.367, 3.552, 9.447], [-0.045, 5.49, 12.68], [6.929, 4.796, 9.969], [5.682, 6.028, 15.477], [2.68, 0.043, 7.652], [1.785, 3.06, 7.95], [7.221, 2.867, 6.336], [5.199, 2.751, 11.783], [6.839, 9.058, 12.125], [1.906, 1.447, 7.884], [6.883, 0.908, 11.354], [6.154, 1.719, 12.544], [5.672, 4.278, 9.039], [3.126, 10.306, 14.108], [5.387, 0.922, 13.723], [3.459, 10.0, 8.998], [1.7, 3.605, 12.081], [0.466, 3.497, 7.025], [2.461, 7.602, 8.977], [0.376, 3.94, 12.929], [6.526, 1.433, 5.934], [2.148, 7.217, 11.722], [8.234, 2.994, 7.688], [7.566, 9.997, 11.002], [9.153, 5.465, 6.958], [7.588, 8.714, 13.548], [4.812, 6.069, 19.41], [6.089, 9.77, 7.168], [9.156, 9.87, 11.334], [4.25, 0.735, 14.844], [8.081, 5.749, 9.276], [0.189, 9.367, 11.299], [9.706, 3.001, 12.349], [5.876, 3.805, 6.548], [0.724, 0.892, 14.477], [1.806, 5.908, 10.815], [5.986, 5.381, 11.18], [2.098, 4.334, 10.679], [10.291, 7.312, 8.271], [7.688, 7.738, 7.746], [4.943, 3.433, 7.859], [9.377, 8.562, 16.755], [8.811, 6.591, 8.079], [9.366, 3.856, 6.805], [3.839, 0.305, 6.504], [3.413, 8.156, 11.107], [5.399, 0.698, 6.9], [3.678, 4.25, 10.551], [0.673, 7.921, 11.83], [8.479, 7.457, 13.019], [6.538, 8.475, 14.768], [9.18, 6.103, 13.474], [8.201, 3.565, 12.379], [5.242, 8.067, 8.958], [7.784, 3.691, 10.809], [0.55, 3.669, 14.507], [3.756, 8.474, 9.529], [8.5, 3.417, 5.416], [6.584, 8.789, 8.336], [3.424, 2.111, 15.267], [9.696, 6.362, 14.964], [1.533, 9.385, 7.355], [3.312, 3.668, 7.649], [7.314, 9.8, 9.384], [7.324, 2.548, 13.271], [0.505, 9.265, 9.748], [5.182, 1.82, 8.091], [1.551, 10.169, 13.762], [4.397, 4.788, 13.142], [4.829, 4.325, 11.681], [1.046, 8.33, 8.534], [1.163, 10.323, 12.201], [8.322, 10.388, 22.86], [4.824, 1.323, 24.388], [8.564, 7.786, 19.822], [9.566, 6.614, 16.834], [1.406, 10.13, 20.788], [3.008, 3.263, 20.291], [8.272, 10.177, 20.707], [4.892, 9.828, 20.592], [9.987, 3.737, 20.225], [10.069, 6.256, 22.579], [1.317, 5.136, 22.864], [3.072, 1.0, 22.576], [3.07, 6.247, 22.57], [0.971, 8.884, 14.592], [10.072, 1.005, 22.568], [8.689, 4.404, 16.402], [1.504, 6.096, 18.979], [6.571, 7.723, 23.961], [1.319, 1.322, 24.389], [4.902, 5.601, 17.859], [5.652, 7.848, 16.418], [1.317, 3.764, 24.339], [3.454, 6.965, 19.636], [8.306, 2.382, 20.573], [4.816, 3.765, 24.343], [6.739, 4.775, 16.764], [3.069, 3.721, 22.382], [3.042, 10.094, 18.698], [6.435, 3.214, 20.311], [8.318, 6.575, 24.395], [4.758, 4.856, 20.541], [10.176, 10.546, 18.914], [1.264, 4.897, 20.721], [2.727, 4.486, 18.652], [10.07, 8.978, 22.382], [6.57, 8.976, 22.378], [6.683, 8.876, 20.017], [10.071, 7.726, 23.967], [4.821, 6.574, 24.384], [1.165, 7.019, 17.158], [10.072, 3.729, 22.381], [8.434, 5.018, 20.802], [3.071, 7.72, 23.957], [3.071, 8.973, 22.374], [10.072, 2.472, 23.962], [6.572, 1.004, 22.571], [6.572, 2.47, 23.966], [5.006, 10.813, 18.241], [9.577, 2.799, 18.537], [8.322, 1.322, 24.388], [1.32, 10.387, 22.86], [3.071, 2.47, 23.967], [10.079, 9.092, 20.285], [4.68, 2.309, 20.683], [8.32, 9.017, 24.334], [2.979, 8.914, 20.273], [4.82, 9.015, 24.332], [8.323, 3.764, 24.336], [4.82, 5.132, 22.864], [6.572, 6.251, 22.572], [8.321, 5.139, 22.866], [1.254, 2.32, 20.019], [6.371, 1.835, 18.805], [10.039, 5.518, 18.703], [1.323, 9.016, 24.333], [4.822, 10.386, 22.86], [3.443, 1.986, 18.304], [1.509, 0.937, 18.374], [1.323, 6.574, 24.39], [5.223, 8.676, 18.232], [6.566, 3.725, 22.385], [8.609, 9.839, 14.125], [1.097, 2.448, 16.89], [7.075, 10.067, 18.436], [8.958, 1.24, 16.634], [7.515, 6.703, 17.397], [1.944, 8.459, 16.187], [4.837, 10.621, 16.24], [3.716, 3.629, 17.01], [8.354, 1.107, 18.923], [3.779, 6.007, 14.527], [9.778, 10.134, 15.695], [9.729, 2.95, 16.712], [7.91, 6.088, 19.358], [5.562, 3.252, 16.528], [8.073, 4.927, 13.266], [1.294, 10.093, 16.829], [7.024, 4.469, 18.788], [1.62, 2.367, 15.103], [1.125, 7.808, 19.944], [2.824, 4.765, 15.688], [3.672, 7.808, 15.856], [2.618, 6.914, 13.225], [6.151, 6.876, 19.904]]}, "run_times": ["melt and quench of 2 cells with the learned potential PET-MAD, 64 runs (166 atoms): 2,154 to 4,766 s each on 4 vCPUs (AMD EPYC, Intel Xeon).", "r²SCAN relaxation, 128 runs (166 atoms): 99 to 749 s each on 16 vCPUs (AMD EPYC, Intel Xeon).", "HSE06 single point, 4 runs (166 atoms): 464 to 892 s each on 16 vCPUs (AMD EPYC, Intel Xeon)."]}